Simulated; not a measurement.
{"formula": "LaYSb", "space_group": "I4/mmm", "property": "Bader charges", "method": {"name": "r²SCAN+rVV10, with Bader's analysis of the density", "program": "our DFT code", "known_error": "In our tests on over 100 crystals, our DFT code's and VASP's mean charges of an element differed by 0.01 e in the median, and by about 0.3 e at most, in perchlorates, where our DFT code's match a calculation with all the electrons."}, "notes": ["A Bader charge is not an oxidation state: in a salt it's usually smaller, and in an alloy it also counts how the atoms share the space.", "Our own script averages the atoms' charges, and gives any maximum of the density on a bond between two like atoms of a non-metal or metalloid to those atoms.", "Electrons between the atoms, as in an electride, count as an atom's unless the density has a maximum there.", "The values leave out spin–orbit coupling."], "caution": "The crystal's structure or ground state is in some doubt; see the notes after the results.", "structure": {"cell": {"a": 4.452, "c": 17.725}, "sites": [["La", "4c", 0, 0.5, 0], ["Y", "4e", 0, 0, 0.1806], ["Sb", "4e", 0, 0, 0.355]], "relaxed_in": "r²SCAN+rVV10", "starting_structure": "a calculated one from the Alexandria database"}, "values": {"mean_charges_e": {"La": 0.46, "Y": 1.53, "Sb": -1.99}, "mean_basin_volumes_Å3": {"La": 27.2, "Y": 19.1, "Sb": 41.6}}, "ground_state": {"method": "r²SCAN+rVV10", "program": "our DFT code", "energy_above_hull_meV_per_atom": 23, "magnetic_order": "ferromagnetic", "kind_of_order_is_decided_in_this_method": false}, "notes_on_the_results": {"notes": ["The remaining notes are on the crystal's structure and ground state.", "Another structure of this formula, one built by analogy with a form of LaScSb, in space group I4/mmm too but with its atoms arranged differently, lies 21 meV per atom below the crystal.", "The magnetic order is undecided, since the lowest states are too close to rank with confidence. DFT often gives a metal weak moments that the real one lacks, so this one's may not be real."]}, "run_times": {"this_property": ["Our DFT code, r²SCAN+rVV10 single point with Bader charges (6 atoms, 512 k-points, spin-polarised): 57 s on 4 vCPUs (AMD EPYC)."]}}